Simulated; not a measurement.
{"material": "amorphous SiO₂/largely crystalline HfO₂ with an oxide layer of 75% Ba and 25% Cs", "family": "dipole layers between amorphous silica and largely crystalline hafnia", "design": {"dopant": "Ba", "codopant": "Cs", "share": 25}, "added_cations_1e14_per_cm2": {"Ba": 5.44, "Cs": 1.81}, "method": "Learned potentials made this structure. NEP89 quenched the two films, and PET-MAD relaxed them, and then, with every mass set to 25 u, melted the middle of the stack at 5000 K, held it at 3200 K for 4.5 ps, cooled it to 1400 K in 9 ps and then to 100 K, and relaxed it. r²SCAN at 500 eV (PAW, Γ point, dipole correction) then relaxed it for up to 12 steps, towards 0.12 eV/Å. Atoms tagged 0 stayed where the potentials put them, and those tagged 2 moved as one body. The undoped stacks' and crystalline oxides' values were calculated beforehand in the DFT code, with the same PAW files. A threshold shift is the vacuum step of a blank, which is the same stack with a layer of HfO₂, less this stack's.", "check_against_measurements": "This method missed its check: for six elements, differences between mean shifts were 0.32 V off, where 0.25 was allowed and predicting no change gives 0.44. That supports a large change's direction, and not its size. The other quantities are unchecked. No measured shift was compared for Ba. No measured shift was compared for Cs.", "limits": "There is no silicon channel, gate metal or fixed charge, and the layer was put at the interface by hand. The potentials have no explicit long-range electrostatics. PET-MAD's energies favour large dipoles more than r²SCAN's do, so it probably exaggerates differences between layers. The slab's free faces can set its gap. The melt's height is fixed by an assumed volume for each oxide, which the added thickness mostly repeats.", "note": "This is one small glass. Its step scatters from glass to glass by 0.6 to 1.2 V, depending on the layer, so only the mean of many is a prediction. A state's shares are as the DFT code divides it among the atoms, and another division would give other shares.", "zero_of_the_shifts": "The blank only adds HfO₂ to HfO₂, which should shift nothing, yet its vacuum step lies 0.26 ± 0.05 V from that of the stack with no layer, for an unknown cause. So the zero of these shifts is unsure by about that much, and those from the blank were mostly more negative than the measured ones.", "threshold_shift_of_all_cells_V": {"mean": -1.542, "standard_error": 0.089, "cells": 127, "mean_from_the_stack_with_no_layer": -1.273}, "r2SCAN": {"vacuum_step_hafnia_less_silica_eV": -0.142, "slab_gap_eV": 4.196, "highest_filled_state_shares": {"O": 0.95, "Si": 0.01, "Hf": 0.03, "Ba": 0.01, "Cs": 0.0}, "lowest_empty_state_shares": {"O": 0.58, "Si": 0.08, "Hf": 0.1, "Ba": 0.17, "Cs": 0.08}, "threshold_shift_V": -1.359, "largest_force_left_eV_per_angstrom": 0.074, "dopants": {"Ba": {"effective_coordination_number": 5.21, "oxygen_bond_angstrom": 2.687, "share_of_its_oxygens_on_Si": 0.58, "share_of_its_oxygens_on_Hf": 0.46}, "Cs": {"effective_coordination_number": 6.13, "oxygen_bond_angstrom": 3.17, "share_of_its_oxygens_on_Si": 0.69, "share_of_its_oxygens_on_Hf": 0.38}}, "Si_O_Si_bridges": 43, "oxygens_on_one_Si": 10, "O_O_bonds": 0}, "structure_from_the_learned_potentials": {"cell_angstrom": [10.5, 10.5, 30.0], "elements": "O Si O O O O Si O O O Si O O O Si O O Si O Si O Si O O O Si O Si Si O Si Si O O O O Si O O O O O Si O O O O O Si Si Si Si O O O O O O O O Si O O Si Si Si O O Si O Si O O Hf O Hf Hf Hf Hf O Hf O Hf Hf O O Hf O Hf O Hf O Hf O O Hf O O O Hf O Hf O O O O O O O O O O Hf O O O O O O O O O O O Hf Hf Hf O Hf O O Hf O O O O Hf O Hf O Hf O O O Ba O Ba Ba O Cs O O O Ba O Ba Cs O Ba", "tags": "010100001001101001000101011101000010001111011110110101011011111010010011112211221221121212112222111112212221122121222111122212211112121112222121111111111111111", "positions_angstrom": [[2.121, 7.28, 5.24], [6.379, 9.614, 9.642], [10.264, 1.556, 7.975], [5.884, 3.351, 13.208], [2.691, 8.242, 7.73], [8.355, 8.876, 6.795], [4.831, 10.38, 6.124], [0.05, 10.174, 6.014], [7.562, 3.11, 10.438], [6.27, 8.581, 8.363], [0.687, 0.964, 6.752], [2.511, 9.073, 11.094], [1.05, 2.263, 10.088], [10.127, 7.461, 5.611], [2.563, 7.457, 11.002], [0.096, 8.623, 8.027], [5.405, 4.219, 6.39], [5.227, 5.998, 10.133], [1.073, 3.748, 7.58], [0.381, 2.865, 8.734], [3.674, 9.359, 5.546], [8.947, 3.944, 10.676], [3.021, 3.514, 5.717], [6.618, 5.806, 12.992], [0.8, 4.905, 5.256], [5.376, 4.777, 12.705], [4.066, 5.216, 13.506], [8.876, 1.159, 15.218], [0.868, 6.426, 5.824], [5.069, 4.714, 11.118], [1.425, 3.586, 6.005], [3.498, 0.993, 8.346], [4.831, 1.484, 5.65], [4.603, 10.494, 7.716], [6.644, 0.769, 9.432], [6.742, 6.724, 6.633], [9.913, 8.779, 6.565], [4.023, 2.496, 7.949], [3.329, 0.801, 9.919], [1.75, 5.581, 14.744], [7.015, 1.23, 12.103], [8.658, 5.428, 11.176], [6.857, 8.356, 6.877], [3.895, 6.888, 10.336], [2.193, 6.81, 12.421], [9.743, 3.912, 9.271], [6.535, 6.806, 10.655], [1.055, 6.288, 7.443], [2.877, 6.334, 13.921], [7.626, 6.478, 11.857], [1.317, 7.613, 8.333], [6.798, 2.062, 13.501], [0.813, 2.128, 5.602], [7.567, 9.296, 10.634], [2.126, 0.716, 7.494], [4.019, 0.22, 12.531], [0.576, 0.682, 12.261], [6.137, 9.443, 5.881], [9.169, 1.076, 10.506], [1.335, 7.223, 9.902], [3.71, 10.22, 11.085], [9.86, 3.185, 11.815], [3.619, 7.616, 14.55], [5.452, 5.758, 7.003], [7.568, 1.479, 10.569], [3.242, 7.932, 6.212], [4.287, 6.706, 6.397], [5.008, 9.42, 10.488], [4.372, 2.923, 6.406], [5.309, 5.519, 8.61], [10.497, 1.764, 11.284], [5.948, 1.14, 14.524], [9.927, 6.702, 20.012], [8.376, 5.585, 19.297], [2.576, 3.363, 22.739], [4.326, 4.777, 23.225], [4.784, 4.092, 18.119], [9.832, 3.109, 20.659], [4.326, 10.025, 23.238], [6.08, 5.889, 22.944], [5.898, 8.352, 20.636], [9.574, 3.36, 22.743], [0.826, 4.775, 23.225], [2.762, 5.888, 19.58], [0.951, 8.627, 16.668], [2.575, 0.637, 22.942], [9.281, 8.529, 20.637], [4.324, 8.651, 24.71], [2.577, 9.027, 20.635], [7.822, 3.402, 24.697], [4.667, 0.505, 19.219], [4.591, 0.432, 17.087], [9.576, 2.109, 24.326], [2.575, 8.611, 22.755], [4.322, 3.405, 24.695], [0.827, 10.023, 23.238], [3.923, 4.677, 20.928], [5.845, 2.154, 18.61], [0.912, 1.939, 20.355], [0.184, 7.394, 18.044], [5.695, 9.338, 18.946], [7.828, 4.775, 23.228], [0.825, 6.209, 24.755], [7.673, 9.612, 21.158], [4.326, 0.966, 24.755], [6.073, 3.365, 22.741], [6.073, 8.613, 22.755], [1.06, 4.485, 21.038], [7.974, 4.522, 21.131], [0.826, 0.965, 24.756], [0.828, 3.404, 24.695], [2.959, 3.552, 18.766], [2.576, 7.356, 24.334], [7.441, 7.232, 20.099], [7.831, 6.209, 24.758], [9.576, 0.632, 22.947], [6.078, 0.638, 22.944], [9.505, 3.904, 18.903], [0.682, 9.558, 21.129], [2.772, 10.409, 19.132], [1.868, 7.758, 19.305], [9.577, 5.887, 22.94], [9.574, 8.609, 22.753], [4.326, 6.21, 24.754], [6.503, 3.036, 20.57], [7.824, 10.023, 23.24], [6.076, 2.113, 24.325], [8.416, 7.637, 12.576], [2.661, 2.965, 20.702], [8.099, 1.981, 20.54], [5.279, 3.501, 16.32], [2.577, 2.114, 24.324], [4.52, 2.034, 20.693], [2.574, 5.89, 22.939], [4.022, 7.417, 20.514], [9.658, 9.054, 18.794], [6.012, 1.638, 16.529], [7.826, 0.964, 24.76], [9.577, 7.356, 24.334], [0.826, 8.651, 24.71], [6.078, 7.358, 24.336], [4.413, 9.921, 21.138], [7.821, 8.649, 24.711], [9.054, 6.264, 17.458], [6.272, 9.336, 13.125], [8.21, 2.394, 14.241], [0.314, 0.594, 18.14], [0.521, 9.321, 14.312], [4.158, 5.972, 18.112], [2.762, 2.407, 13.794], [10.424, 1.472, 15.595], [1.376, 5.734, 18.048], [7.98, 1.265, 16.601], [9.899, 9.022, 10.877], [8.673, 10.247, 14.461], [3.54, 8.393, 17.001], [6.674, 6.343, 15.867], [6.492, 4.559, 19.086], [0.257, 4.284, 16.393]]}, "structure_after_r2SCAN": {"cell_angstrom": [10.5, 10.5, 30.0], "elements": "O Si O O O O Si O O O Si O O O Si O O Si O Si O Si O O O Si O Si Si O Si Si O O O O Si O O O O O Si O O O O O Si Si Si Si O O O O O O O O Si O O Si Si Si O O Si O Si O O Hf O Hf Hf Hf Hf O Hf O Hf Hf O O Hf O Hf O Hf O Hf O O Hf O O O Hf O Hf O O O O O O O O O O Hf O O O O O O O O O O O Hf Hf Hf O Hf O O Hf O O O O Hf O Hf O Hf O O O Ba O Ba Ba O Cs O O O Ba O Ba Cs O Ba", "tags": "010100001001101001000101011101000010001111011110110101011011111010010011112211221221121212112222111112212221122121222111122212211112121112222121111111111111111", "positions_angstrom": [[2.121, 7.28, 5.24], [6.413, 9.57, 9.666], [10.264, 1.556, 7.975], [5.781, 3.157, 13.182], [2.691, 8.242, 7.73], [8.355, 8.876, 6.795], [4.831, 10.38, 6.124], [0.05, 10.174, 6.014], [7.603, 3.035, 10.509], [6.27, 8.581, 8.363], [0.687, 0.964, 6.752], [2.55, 9.025, 11.092], [1.073, 2.247, 10.065], [10.127, 7.461, 5.611], [2.561, 7.412, 11.009], [0.096, 8.623, 8.027], [5.405, 4.219, 6.39], [5.209, 5.915, 10.155], [1.073, 3.748, 7.58], [0.381, 2.865, 8.734], [3.674, 9.359, 5.546], [8.979, 3.887, 10.716], [3.021, 3.514, 5.717], [6.621, 5.573, 12.998], [0.8, 4.905, 5.256], [5.341, 4.604, 12.672], [4.03, 5.104, 13.44], [8.834, 1.008, 15.184], [0.868, 6.426, 5.824], [5.057, 4.586, 11.075], [1.425, 3.586, 6.005], [3.498, 0.993, 8.346], [4.831, 1.484, 5.65], [4.603, 10.494, 7.716], [6.712, 0.707, 9.455], [6.742, 6.724, 6.633], [9.913, 8.779, 6.565], [4.023, 2.496, 7.949], [3.334, 0.768, 9.912], [1.742, 5.479, 14.723], [7.024, 1.099, 12.12], [8.681, 5.374, 11.202], [6.857, 8.356, 6.877], [3.885, 6.811, 10.36], [2.163, 6.766, 12.418], [9.742, 3.891, 9.289], [6.503, 6.711, 10.719], [1.055, 6.288, 7.443], [2.863, 6.229, 13.895], [7.594, 6.349, 11.909], [1.317, 7.613, 8.333], [6.747, 1.913, 13.52], [0.813, 2.128, 5.602], [7.602, 9.178, 10.622], [2.126, 0.716, 7.494], [4.016, 0.199, 12.53], [0.675, 0.646, 12.251], [6.137, 9.443, 5.881], [9.215, 1.001, 10.552], [1.334, 7.213, 9.898], [3.723, 10.195, 11.085], [9.919, 3.128, 11.825], [3.639, 7.493, 14.525], [5.452, 5.758, 7.003], [7.615, 1.404, 10.617], [3.242, 7.932, 6.212], [4.287, 6.706, 6.397], [5.031, 9.402, 10.494], [4.372, 2.923, 6.406], [5.309, 5.519, 8.61], [10.561, 1.713, 11.281], [5.928, 0.965, 14.537], [9.815, 6.463, 19.992], [8.265, 5.35, 19.275], [2.46, 3.128, 22.74], [4.211, 4.542, 23.226], [4.685, 3.846, 18.112], [9.722, 2.899, 20.661], [4.21, 9.79, 23.239], [5.965, 5.654, 22.946], [5.809, 8.139, 20.638], [9.459, 3.125, 22.744], [0.71, 4.54, 23.226], [2.676, 5.683, 19.564], [0.862, 8.468, 16.707], [2.46, 0.402, 22.943], [9.165, 8.278, 20.648], [4.209, 8.416, 24.711], [2.458, 8.808, 20.635], [7.706, 3.167, 24.699], [4.558, 0.274, 19.22], [4.519, 0.199, 17.066], [9.461, 1.874, 24.328], [2.46, 8.376, 22.756], [4.207, 3.17, 24.697], [0.712, 9.788, 23.239], [3.789, 4.472, 20.916], [5.765, 1.92, 18.609], [0.794, 1.72, 20.354], [0.069, 7.188, 18.05], [5.61, 9.126, 18.941], [7.712, 4.54, 23.229], [0.71, 5.974, 24.757], [7.556, 9.374, 21.151], [4.211, 0.731, 24.756], [5.958, 3.13, 22.742], [5.958, 8.378, 22.756], [0.929, 4.249, 21.041], [7.874, 4.304, 21.119], [0.711, 0.73, 24.758], [0.713, 3.169, 24.697], [2.852, 3.322, 18.749], [2.461, 7.121, 24.335], [7.323, 6.991, 20.096], [7.716, 5.974, 24.76], [9.46, 0.397, 22.948], [5.963, 0.403, 22.946], [9.394, 3.664, 18.884], [0.568, 9.332, 21.124], [2.672, 10.156, 19.098], [1.734, 7.53, 19.324], [9.462, 5.652, 22.942], [9.459, 8.374, 22.754], [4.21, 5.976, 24.755], [6.399, 2.822, 20.578], [7.709, 9.788, 23.241], [5.961, 1.878, 24.326], [8.328, 7.521, 12.662], [2.534, 2.752, 20.696], [7.979, 1.762, 20.558], [5.206, 3.252, 16.317], [2.461, 1.879, 24.325], [4.395, 1.832, 20.676], [2.459, 5.655, 22.941], [3.918, 7.216, 20.47], [9.532, 8.826, 18.808], [5.958, 1.403, 16.563], [7.711, 0.729, 24.761], [9.462, 7.121, 24.335], [0.711, 8.416, 24.711], [5.962, 7.123, 24.337], [4.304, 9.708, 21.127], [7.706, 8.414, 24.713], [8.95, 6.046, 17.439], [6.22, 9.199, 13.141], [8.152, 2.281, 14.266], [0.152, 0.386, 18.167], [0.6, 9.312, 14.405], [4.073, 5.725, 18.089], [2.816, 2.287, 14.015], [10.382, 1.306, 15.582], [1.288, 5.549, 18.006], [7.939, 1.018, 16.571], [9.899, 8.937, 11.078], [8.683, 10.133, 14.349], [3.43, 8.167, 17.054], [6.538, 6.24, 15.89], [6.393, 4.33, 19.069], [0.168, 4.115, 16.372]]}, "run_times": ["melt and quench of 2 cells with the learned potential PET-MAD, 64 runs (159 atoms): 1,975 to 6,452 s each on 4 vCPUs (AMD EPYC, Intel Xeon).", "r²SCAN relaxation, 127 runs (159 atoms): 155 to 1,009 s each on 16 vCPUs (AMD EPYC, Intel Xeon).", "HSE06 single point, 4 runs (159 atoms): 439 to 896 s each on 16 vCPUs (AMD EPYC, Intel Xeon).", "r²SCAN relaxation (159 atoms): 468 s on 16 vCPUs (AMD EPYC)."]}